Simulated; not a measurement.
{"reaction": "[NbO(OH)₄(H₂O)]⁻ + C₂H₅NO₂ ⇌ [NbO(C₂H₄NO₂)(OH)₃]⁻ + 2 H₂O", "what": "Exchange of hydroxide, oxide or water for C₂H₅NO₂, to give Nb(V) with 1 × glycinate, at a net charge of −1", "ligand": {"name": "glycinate", "as_a_neutral_molecule": "C₂H₅NO₂", "SMILES_without_its_movable_protons,_and_with_its_donors_numbered": "[NH2:1]CC([O-:2])=[O:3]"}, "about": "An equilibrium in water at 25 °C and infinite dilution, of the sort that decides what wet etches, cleans and polishes dissolve and keep in solution. A complex here has one central atom, and is given in its lowest form found, with whatever number of bound waters that has. Ions and ligands are crossed to fill series, so many of these species would really precipitate, polymerise or react further, or form too slowly to be seen, and none of that is considered.", "series": ["Exchange of hydroxide, oxide or water for C₂H₅NO₂, to give M(V) with 1 × glycinate, at a net charge of −1", "Exchange of hydroxide, oxide or water for L, with a charge of 0, to give Nb(V) with 1 × L, at a net charge of −1", "Exchange of hydroxide, oxide or water for C₂H₅NO₂, to give Nb(V) with n × glycinate, at a net charge of −1", "Exchange of hydroxide, oxide or water for C₂H₅NO₂, to give Nb(V) with 1 × glycinate, at a net charge of q"], "method": {"solvent": "There are two models of the water, both inside a continuum. The fuller one gives each solute 12 explicit outer waters, beyond any that are bound to its centre. The other has no outer waters. The continuum has no hydrogen bonds, and hydrates small or highly charged ions too weakly, so without outer waters a reaction that neutralises charge is often too favourable by many powers of ten.", "structures": "The learned potential OrbMol-v2, with a cheap continuum and corrections from DFT, searched the number of bound waters, the donors, the protons' places, the shape and the conformation. The lowest forms were then relaxed in B3LYP-D4 by PySCF, in C-PCM water with SMD's radii, with def2-SVP on H to F, def2-TZVP on heavier atoms (less the main groups' f functions), and diffuse functions on N, chalcogens and halogens. They were ranked by their free energy in ωB97M-V, the main method, less 8 kJ/mol for each bound water, which is our estimate of its gain from outer waters. The lowest was given outer waters, as were any close second and any likely form with one or two more bound waters, which may last only among outer ones. The lowest of those was then taken, by that method and the potential's vibrations, or by DFT's own where those were in doubt. It's used in every method. The model with no outer waters uses the form from which that cluster was begun, which needn't be its own lowest. Except under its clusters, a species is described below as it is with no outer waters.", "outer_waters": "The learned potential searched about 250 arrangements of the outer waters on that form, and B3LYP-D4 relaxed the whole of the likeliest cluster in which the solute keeps its protons and ligands. Its vibrations are from one-sided differences of DFT's forces, less the potential's estimate of their anharmonic error. A solute X has the chemical potential of X(H₂O)₁₂, less that of (H₂O)₁₂ at a twelfth of the liquid's concentration. One minimum so stands for the liquid's many arrangements. Bound waters may come off as it relaxes, which leaves more than 12 outer ones, and those further ones are subtracted at water's own chemical potential. The solute's conformation isn't searched again among the waters, so it may keep an inner hydrogen bond that they would really open. A free ligand, or an ion with only water's ligands, usually has the mean of two or three independent searches. Any CCSD(T) value with outer waters is ωB97M-V's, plus what CCSD(T) changes in the reaction without them, in which each proton is for this counted as H₃O⁺ less H₂O. There is none if a species has another form among the waters.", "free_energies": "All methods share the terms for nuclear motion: a rigid rotor with B3LYP-D4's unscaled harmonic vibrations, from differences of its forces, with Grimme's free-rotor entropy for modes under about 100 cm⁻¹. Small imaginary wavenumbers, which waters' nearly free turns often give, count as real. The terms include the spin's multiplicity and the symmetry number, which for a complex and its clusters is that of its donors on the nearest ideal polyhedron, halved if it's chiral and its ligand isn't. A linear complex has the whole molecule's, if that is larger. Other forms, conformers and orbital degeneracy aren't counted. Solutes are at 1 mol/L, and water is the pure liquid.", "stand_ins": "So it searched again, with a closed-shell element standing in for the centre, for the forms and outer waters of [NbO(OH)₄(H₂O)]⁻, and for the forms and outer waters of [NbO(C₂H₄NO₂)(OH)₃]⁻. DFT relaxed both results with the real element, and the second was taken if it was clearly lower or a new form.", "energies": "Final energies are single points by PySCF, in the def2-TZVPD basis with density fitting, in SMD's continuum of water at 25 °C, with SMD18's radii for Br and I and at least 2 Å for each metal. Elements past Kr have def2's scalar-relativistic core potentials, and there is no other relativity, no spin–orbit coupling and no counterpoise correction. The second continuum is C-PCM, with 1.2 times the van der Waals radii (1.32 Å for H, and at least 2.4 Å for metals) and no surface tensions. The values in a vacuum are on the same structures. There most ions with two or more negative charges don't bind their last electrons, which only the basis holds in. CCSD(T) is a composite estimate of its basis limit in a vacuum, with ωB97M-V's solvation energy added: Hartree–Fock in quadruple zeta, MP2's correlation extrapolated from triple and quadruple zeta (both by PySCF), and Psi4's DLPNO-CCSD(T) less its local MP2 in triple zeta, with its normal cut-offs, but for a tight one on pairs and looser ones on triples. The bases are jun-cc-pV(n+d)Z for H, B to F and Al to Cl, cc-pwCVnZ for the d block, and aug-cc-pwCVnZ less its highest diffuse shell for the heavier p block, with core potentials from Cu on. The d block's outer cores and the heavier p block's d shells are correlated, and other cores are frozen. On 14 small reactions of ours, the local approximation was 0.014 eV (0.6% of their mean size) from canonical CCSD(T) on average, and at most 0.04 eV (3%), and bound every complex a little too weakly. The local approximation can err more for a metal's oxo ions than for other species. On seven such reactions it was within 0.04 eV of canonical CCSD(T) for four, and off by 1.0, 2.2 and 2.3 powers of ten for the rest, the last being for HMnO₄'s pKa with no outer waters, which it puts at −2.0 against the canonical −4.3 (about 50% off).", "water": "With outer waters, a water molecule's chemical potential is the step from (H₂O)₁₂ to (H₂O)₁₃, by the means of about 16 searches of each. Without them, it's that of one molecule in the continuum, at 55.34 mol/L.", "properties": "Charges, spins and Wiberg's bond orders are of ωB97M-V's orbitals in SMD, in intrinsic atomic orbitals that are built on the free atoms' Hartree–Fock orbitals. The frontier levels are that calculation's too, where the lowest empty one is often a diffuse state, and the dipole is about the centre of mass.", "tests": "Of 464 species that were searched again with twice the starts, 13 came out over 14 kJ/mol lower with outer waters, which is 2.5 powers of ten in a constant, and 13 as much higher. The largest fall was 25 kJ/mol. Of 925 searches of outer waters on ions that had several, 1 ended over 25 kJ/mol above their middle one, or the lower of two. Such a stray is left out, but wouldn't be noticed in a complex with a ligand, which nearly always has only one. In 189 reactions with no outer waters, ωB97M-V/def2-QZVPPD was 2.9 kJ/mol from the main method on average (4.2% of their free energies' mean size). In 189 reactions with no outer waters, ωB97M-V by Psi4 was 0.9 kJ/mol from the main method on average (1.3% of their free energies' mean size).", "runs": "The runs below include those on rival forms, whose warnings needn't apply to the forms that are used."}, "results": [{"model": "with 12 outer waters", "equation": "[NbO(OH)₄(H₂O)]⁻ + C₂H₅NO₂ ⇌ [NbO(C₂H₄NO₂)(OH)₃]⁻ + 2 H₂O", "known_error": "We found too few measured constants of this sort to check it. As a rough guide, this is the check of our binding constants. Against 553 binding constants that were measured, or follow from measured constants, ωB97M-V's values with 12 outer waters were 2.5 powers of ten off on average (50% of their mean size), with a mean error of +1.8.", "scatter": "Independent searches of one solute's outer waters scatter by about 6 kJ/mol, which here is a standard deviation of about 1.4 in the value.", "log₁₀ K of exchange": {"ωB97M-V": 2.6, "PBE0-D3(BJ)": 3.4, "r²SCAN-D4": 1.1, "CCSD(T)": 3.1}, "agreement": "The 4 methods agree in sign, and span 2.3, or 88% of ωB97M-V's value. They share the structures and the model of the water, whose errors aren't in that spread."}, {"model": "with no outer waters", "equation": "[NbO(OH)₄(H₂O)]⁻ + C₂H₅NO₂ ⇌ [NbO(C₂H₄NO₂)(OH)₃]⁻ + 2 H₂O", "known_error": "We found too few measured constants of this sort to check it. As a rough guide, this is the check of our binding constants. Against 553 binding constants that were measured, or follow from measured constants, ωB97M-V's values with no outer waters were 9.3 powers of ten off on average (185% of their mean size), with a mean error of +9.3.", "log₁₀ K of exchange": {"ωB97M-V": 6.4, "PBE0-D3(BJ)": 6.2, "r²SCAN-D4": 4.7, "LC-ωPBE-D3(BJ)": 7.0, "CCSD(T)": 7.0}, "agreement": "The 5 methods agree in sign, and span 2.3, or 36% of ωB97M-V's value. They share the structures and the model of the water, whose errors aren't in that spread.", "in_another_continuum": {"ωB97M-V in C-PCM": 8.9}}], "free_energy's_parts_kJ_per_mol": {"ωB97M-V energy in a vacuum": -202.3, "ωB97M-V SMD solvation": 175.3, "B3LYP-D4 nuclear motion, with spin and symmetry": -9.6, "total with no outer waters": -36.6, "ωB97M-V change to the model with outer waters": 22.0, "total with 12 outer waters": -14.7}, "species": [{"species": "[NbO(OH)₄(H₂O)]⁻", "spin": "singlet", "coordination_number": 6, "shape": "distorted octahedral", "opposite_each_other": ["H₂O and O", "OH and OH", "OH and OH"], "bonds_to_the_centre": [{"donor": "O", "B3LYP-D4_lengths_Å": [1.757], "ωB97M-V_bond_orders": [1.69]}, {"donor": "OH", "B3LYP-D4_lengths_Å": [1.982, 1.998, 2.034, 2.035], "ωB97M-V_bond_orders": [0.77, 0.72, 0.63, 0.62]}, {"donor": "H₂O", "B3LYP-D4_lengths_Å": [2.583], "ωB97M-V_bond_orders": [0.13]}], "ωB97M-V_charges_e": {"Nb": 1.81, "OH, on average": -0.53, "O": -0.79, "H₂O": 0.08}, "most_positive_proton": {"on": "O", "ωB97M-V_charge_e": 0.42, "B3LYP-D4_bond_length_Å": 0.97}, "ωB97M-V_levels_eV": {"highest filled": -10.096, "lowest empty": 0.737}, "ωB97M-V_dipole_D": 12.19, "ωB97M-V_SMD_solvation_energy_kJ_per_mol": -361.4, "CCSD_T1_diagnostic": 0.0208, "B3LYP-D4_zero_point_energy_kJ_per_mol": 200.4, "symmetry_number": 4, "searched": {"relaxations by the learned potential": 528, "constitutions ranked by DFT": 22, "forms that DFT began to relax": 15}, "other_forms": [{"form": "[NbO(OH)₄]⁻", "spin": "singlet", "shape": "square pyramidal", "donors": {"OH": 4, "O": 1}, "free_energy_above_it_with_no_outer_waters_kJ_per_mol": {"ωB97M-V": -2.8, "PBE0-D3(BJ)": -9.1, "r²SCAN-D4": -3.4, "LC-ωPBE-D3(BJ)": -6.7}}, {"form": "[NbO₂(OH)₂]⁻", "spin": "singlet", "shape": "tetrahedral", "donors": {"OH": 2, "O": 2}, "free_energy_above_it_with_no_outer_waters_kJ_per_mol": {"ωB97M-V": 4.4, "PBE0-D3(BJ)": -7.9, "r²SCAN-D4": 5.9, "LC-ωPBE-D3(BJ)": -1.4}}], "forms_compared_with_outer_waters": {"about": "Each is from its own search, and as DFT left it. Their free energies are by ωB97M-V and the learned potential's vibrations, and are unsure by about 10 kJ/mol. ", "forms": [{"form": "[NbO(OH)₄(H₂O)]⁻", "spin": "singlet", "shape": "octahedral", "donors": {"OH": 4, "O": 1, "H₂O": 1}, "free_energy_kJ_per_mol": 0}, {"form": "[NbO(OH)₄]⁻", "spin": "singlet", "shape": "square pyramidal", "donors": {"OH": 4, "O": 1}, "free_energy_kJ_per_mol": 17}]}, "its_clusters_with_outer_waters": [{"hydrogen_bonds_given_to_the_outer_waters": 5, "hydrogen_bonds_taken_from_them": 8, "ωB97M-V_charge_on_them_e": -0.3, "B3LYP-D4_bonds_to_the_centre_Å": {"O": [1.755], "OH": [1.977, 2.021, 2.044, 2.047], "H₂O": [2.464]}, "ωB97M-V_chemical_potential_less_that_with_no_outer_waters_kJ_per_mol": -13.6}, {"hydrogen_bonds_given_to_the_outer_waters": 6, "hydrogen_bonds_taken_from_them": 8, "ωB97M-V_charge_on_them_e": -0.29, "B3LYP-D4_bonds_to_the_centre_Å": {"O": [1.791], "OH": [1.939, 2.004, 2.015, 2.067], "H₂O": [2.42]}, "ωB97M-V_chemical_potential_less_that_with_no_outer_waters_kJ_per_mol": -12.9}]}, {"species": "C₂H₅NO₂", "spin": "singlet", "the_ligands'_movable_protons_are_on": {"amine N": 1}, "most_positive_proton": {"on": "N", "ωB97M-V_charge_e": 0.39, "B3LYP-D4_bond_length_Å": 1.029}, "ωB97M-V_most_negative_donor's_charge_e": -0.76, "ωB97M-V_levels_eV": {"highest filled": -9.966, "lowest empty": 1.012}, "ωB97M-V_dipole_D": 15.44, "ωB97M-V_SMD_solvation_energy_kJ_per_mol": -195.6, "CCSD_T1_diagnostic": 0.016, "B3LYP-D4_zero_point_energy_kJ_per_mol": 213.5, "symmetry_number": 1, "searched": {"relaxations by the learned potential": 264, "constitutions ranked by DFT": 4, "forms that DFT began to relax": 11}, "its_clusters_with_outer_waters": [{"hydrogen_bonds_given_to_the_outer_waters": 3, "hydrogen_bonds_taken_from_them": 3, "ωB97M-V_charge_on_them_e": -0.06, "ωB97M-V_chemical_potential_less_that_with_no_outer_waters_kJ_per_mol": -8.4}, {"hydrogen_bonds_given_to_the_outer_waters": 2, "hydrogen_bonds_taken_from_them": 3, "ωB97M-V_charge_on_them_e": -0.11, "ωB97M-V_chemical_potential_less_that_with_no_outer_waters_kJ_per_mol": -5.4}, {"hydrogen_bonds_given_to_the_outer_waters": 3, "hydrogen_bonds_taken_from_them": 5, "ωB97M-V_charge_on_them_e": -0.12, "ωB97M-V_chemical_potential_less_that_with_no_outer_waters_kJ_per_mol": -6.4}]}, {"species": "[NbO(C₂H₄NO₂)(OH)₃]⁻", "spin": "singlet", "coordination_number": 6, "shape": "distorted octahedral", "opposite_each_other": ["O and carboxyl O of C₂H₄NO₂", "OH and OH", "OH and amine N of C₂H₄NO₂"], "bonds_to_the_centre": [{"donor": "carboxyl O of C₂H₄NO₂", "B3LYP-D4_lengths_Å": [2.258], "ωB97M-V_bond_orders": [0.29]}, {"donor": "amine N of C₂H₄NO₂", "B3LYP-D4_lengths_Å": [2.343], "ωB97M-V_bond_orders": [0.32]}, {"donor": "O", "B3LYP-D4_lengths_Å": [1.749], "ωB97M-V_bond_orders": [1.77]}, {"donor": "OH", "B3LYP-D4_lengths_Å": [1.965, 2.012, 2.015], "ωB97M-V_bond_orders": [0.79, 0.69, 0.69]}], "ωB97M-V_charges_e": {"Nb": 1.79, "C₂H₄NO₂": -0.56, "OH, on average": -0.5, "O": -0.74}, "most_positive_proton": {"on": "O", "ωB97M-V_charge_e": 0.4, "B3LYP-D4_bond_length_Å": 0.97}, "ωB97M-V_levels_eV": {"highest filled": -10.014, "lowest empty": 0.841}, "ωB97M-V_dipole_D": 8.81, "ωB97M-V_SMD_solvation_energy_kJ_per_mol": -320.2, "CCSD_T1_diagnostic": 0.0204, "B3LYP-D4_zero_point_energy_kJ_per_mol": 290.4, "symmetry_number": 1, "searched": {"relaxations by the learned potential": 352, "constitutions ranked by DFT": 47, "forms that DFT began to relax": 18}, "other_forms": [{"form": "[NbO₂(C₂H₄NO₂)(OH)]⁻", "spin": "singlet", "shape": "trigonal bipyramidal", "donors": {"amine N of C₂H₄NO₂": 1, "carboxyl O of C₂H₄NO₂": 1, "OH": 1, "O": 2}, "free_energy_above_it_with_no_outer_waters_kJ_per_mol": {"ωB97M-V": 15.7, "PBE0-D3(BJ)": 5.7, "r²SCAN-D4": 13.3, "LC-ωPBE-D3(BJ)": 12.4}}], "B3LYP-D4_harmonic_wavenumbers_cm⁻¹": "59 84 95 143 153 172 183 198 208 215 240 261 274 286 289 410 489 507 520 552 573 603 608 616 638 716 892 921 944 1078 1080 1166 1315 1353 1396 1434 1583 1627 3075 3132 3490 3559 3797 3809 3812", "B3LYP-D4_atoms_Å": "Nb 0.000 0.000 0.000; N 0.106 -0.766 2.212; C 0.142 -2.235 2.320; C 0.660 -2.891 1.039; O 0.688 -2.150 -0.005; O 0.988 -4.090 1.064; H 0.951 -0.364 2.623; H -0.680 -0.396 2.750; H -0.880 -2.613 2.475; H 0.750 -2.571 3.173; O 1.975 0.246 0.316; O 0.080 0.077 -1.962; O -1.779 -0.933 0.111; O -0.522 1.597 0.486; H 2.245 1.127 0.612; H 0.337 -0.707 -2.470; H -2.524 -0.400 0.425", "its_clusters_with_outer_waters": [{"hydrogen_bonds_given_to_the_outer_waters": 3, "hydrogen_bonds_taken_from_them": 6, "ωB97M-V_charge_on_them_e": -0.27, "B3LYP-D4_bonds_to_the_centre_Å": {"carboxyl O of C₂H₄NO₂": [2.237], "amine N of C₂H₄NO₂": [2.33], "O": [1.772], "OH": [1.935, 2.003, 2.018]}, "ωB97M-V_chemical_potential_less_that_with_no_outer_waters_kJ_per_mol": -16.1}], "the_first_cluster's_B3LYP-D4_atoms_Å": "Nb 0.000 0.000 0.000; N -0.070 -0.914 2.142; C 0.046 -2.379 2.163; C 0.675 -2.916 0.883; O 0.741 -2.108 -0.103; O 1.058 -4.103 0.849; H 0.684 -0.497 2.691; H -0.945 -0.630 2.604; H -0.959 -2.825 2.229; H 0.620 -2.738 3.029; O 1.932 0.272 0.450; O 0.180 0.253 -1.910; O -1.776 -0.954 -0.085; O -0.609 1.554 0.594; H 2.250 1.197 0.317; H 0.432 -0.444 -2.580; H -2.500 -0.624 0.468; O -0.504 0.735 5.389; H 0.301 1.074 4.916; H -0.699 1.402 6.065; O 2.703 2.919 -0.002; H 2.085 3.252 0.683; H 2.196 2.952 -0.847; O -0.303 -3.939 -2.972; H -0.979 -3.761 -2.273; H 0.427 -4.407 -2.501; O -2.151 -3.450 -0.979; H -3.067 -3.497 -1.290; H -2.040 -2.520 -0.637; O 3.106 -0.344 2.763; H 2.746 -0.157 1.850; H 4.057 -0.174 2.704; O -3.042 1.922 1.761; H -2.162 1.862 1.314; H -3.097 2.832 2.088; O 0.817 3.316 2.034; H 0.194 2.726 1.535; H 0.316 4.117 2.246; O 1.776 -5.096 -1.564; H 1.544 -4.741 -0.665; H 1.718 -6.059 -1.479; O 1.231 2.759 -2.367; H 0.862 1.845 -2.286; H 1.790 2.738 -3.157; O 0.842 -1.614 -3.708; H 0.396 -2.471 -3.461; H 0.506 -1.396 -4.590; O -2.523 -0.051 3.661; H -2.744 0.697 3.062; H -1.860 0.305 4.295; O 1.702 1.666 4.101; H 2.235 0.967 3.654; H 1.407 2.269 3.381"}], "run_times": ["a search by a learned potential (OrbMol-v2, with a cheap continuum), with single points by B3LYP-D4 in C-PCM water in PySCF, 4 runs (3 to 13 atoms): 18 to 125 s each on 8 vCPUs (AMD EPYC, Intel Xeon).", "relaxation of the likeliest forms by B3LYP-D4 in C-PCM water, in PySCF, 4 runs (13 to 20 atoms): 279 to 648 s each on 8 vCPUs (AMD EPYC, Intel Xeon).", "a search by a learned potential (OrbMol-v2, with a cheap continuum), with single points and forces by B3LYP-D4 in C-PCM water in PySCF, 2 runs (16 to 23 atoms): 188 to 710 s each on 8 vCPUs (Intel Xeon).", "a search by a learned potential (OrbMol-v2, with a cheap continuum and a closed-shell stand-in for the centre), with single points by B3LYP-D4 in C-PCM water in PySCF (13 atoms): 72 s on 8 vCPUs (Intel Xeon).", "a search by a learned potential (OrbMol-v2, with a cheap continuum and a closed-shell stand-in for the centre), with single points and forces by B3LYP-D4 in C-PCM water in PySCF, 2 runs (16 to 23 atoms): 119 to 316 s each on 8 vCPUs (AMD EPYC, Intel Xeon).", "relaxation of the likeliest forms by B3LYP-D4 in C-PCM water, in PySCF, 4 runs (3 to 10 atoms): 17 to 198 s each on 4 vCPUs (AMD EPYC).", "vibrations by B3LYP-D4 in C-PCM water, in PySCF, 4 runs (3 to 10 atoms): 5 to 218 s each on 4 vCPUs (AMD EPYC).", "def2-TZVPD single points in PySCF, in four functionals in SMD water, and in ωB97M-V also in C-PCM and a vacuum, 12 runs (3 to 17 atoms): 11 to 421 s each on 4 vCPUs (AMD EPYC, Intel Xeon).", "vibrations by B3LYP-D4 in C-PCM water, in PySCF, 3 runs (13 to 17 atoms): 199 to 355 s each on 16 vCPUs (AMD EPYC, Intel Xeon).", "a search for forms with more bound waters by a learned potential (OrbMol-v2, with a cheap continuum), with single points by B3LYP-D4 in C-PCM water in PySCF, 2 runs (16 to 20 atoms): 51 to 55 s each on 8 vCPUs (AMD EPYC).", "a search of outer waters by a learned potential (OrbMol-v2, with a cheap continuum), 8 runs (46 to 53 atoms): 449 to 1,175 s each on 32 vCPUs (AMD EPYC, Intel Xeon).", "relaxation with outer waters by B3LYP-D4 in C-PCM water, in PySCF, 13 runs (46 to 53 atoms): 357 to 1,522 s each on 16 vCPUs (AMD EPYC, Intel Xeon).", "a search of outer waters by a learned potential (OrbMol-v2, with a cheap continuum), with a closed-shell stand-in for the centre, 5 runs (46 to 53 atoms): 646 to 1,794 s each on 32 vCPUs (AMD EPYC, Intel Xeon).", "def2-TZVPD single points in PySCF, in three functionals in SMD water, 7 runs (46 to 49 atoms): 569 to 997 s each on 16 vCPUs (AMD EPYC).", "vibrations with outer waters by B3LYP-D4 in C-PCM water, in PySCF, 9 runs (46 to 53 atoms): 1,447 to 2,608 s each on 32 vCPUs (AMD EPYC, Intel Xeon).", "def2-TZVPD single points in PySCF, in three functionals in SMD water (53 atoms): 849 s on 32 vCPUs (AMD EPYC)."]}